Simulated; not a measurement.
{"formula": "BaPb2IF5", "space_group": "P4/nmm", "property": "band gap", "method": {"name": "HSE06, without phonons or spin–orbit coupling, but for the values that name the coupling", "program": "dft", "known_error": "In our tests on ten halides of Tl or Pb, HSE06 without spin–orbit coupling missed the measured gap by 0.3 eV on average, either way."}, "notes": ["The change that spin–orbit coupling makes to the gap is from HSE06 made self-consistent with it.", "In our tests on five halides of Tl or Pb, HSE06's gap with the coupling was 0.4 to 1.0 eV narrower than the measured one."], "structure": {"origin_choice": 2, "cell": {"a": 6.05, "c": 10.006}, "sites": [["Ba", "2a", 0.75, 0.25, 0], ["Pb", "2c", 0.25, 0.25, 0.2629], ["Pb", "2c", 0.25, 0.25, 0.6961], ["I", "2b", 0.75, 0.25, 0.5], ["F", "2c", 0.25, 0.25, 0.0344], ["F", "8j", 0.0141, 0.0141, 0.8222]], "relaxed_in": "r²SCAN", "starting_structure": "a calculated one from the Materials Project"}, "values": {"band_gap_eV": 3.87, "gap_type": "indirect", "valence_top_at": "M", "conduction_bottom_at": "Γ", "least_direct_gap_eV": 4.17, "least_direct_gap_at": "Γ", "band_gap_with_spin_orbit_eV": 3.43, "least_direct_gap_with_spin_orbit_eV": 3.61}, "ground_state": {"method": "r²SCAN", "program": "dft", "energy_above_hull_meV_per_atom": 0, "band_gap_eV": 3.42, "band_gap_with_spin_orbit_eV": 2.95, "magnetic_order": "none"}, "run_times": {"this_property": ["HSE06 single point with band energies, 2 runs (18 atoms, 18 k-points): 28 s (bands at 3 k-points) and 32 s (bands at 5 k-points) on 16 vCPUs (AMD EPYC).", "HSE06+SOC single point with band energies (18 atoms, 18 k-points, bands at 3 k-points): 2.2 min on 32 vCPUs (AMD EPYC).", "Together these used 87 vCPU-minutes."]}}